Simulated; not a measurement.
{"formula": "PdIn", "space_group": "Pm-3m", "property": "relaxed structure and ground state", "method": {"name": "BEEF-vdW", "program": "VASP 6.6.1", "in_general": "The crystal is relaxed with density functional theory in VASP, a plane-wave PAW code, using BEEF-vdW, a nonlocal van der Waals functional that was trained on molecules, solids and surfaces, with spin. DFT starts from a learned potential's guess (PET-MAD or PET-OMat) where that lies near the starting structure, and from the starting structure too where the guess goes far. A few collinear magnetic orders are tried wherever a moment survives, and the relaxation keeps the starting symmetry unless such an order lowers it. All this is at 0 K, for perfectly ordered crystals, without zero-point energy, spin–orbit coupling or a Hubbard U. VASP gives the energies, forces and stresses, and our own optimiser moves the atoms and the cell, with the stress corrected for the finite cutoff."}, "values": {"volume_Å3_per_atom": 18.55, "density_g_per_cm3": 9.9, "formation_energy_eV_per_atom": -0.481, "band_gap_eV": 0.0, "magnetic_order": "none"}, "structure": {"cell": {"a": 3.335}, "sites": [["Pd", "1a", 0, 0, 0], ["In", "1b", 0.5, 0.5, 0.5]], "relaxed_in": "BEEF-vdW", "starting_structure": "a calculated one from the Materials Project", "before_relaxation": {"space_group": "Pm-3m", "cell": {"a": 3.272}, "sites": [["Pd", "1a", 0, 0, 0], ["In", "1b", 0.5, 0.5, 0.5]]}}, "notes_on_the_results": {"notes": ["Relaxed PdIn: space group Pm-3m, 2 atoms in the primitive cell, 18.55 Å³ per atom, 9.90 g/cm³", "Neighbours: Pd has 8 In at 2.89 Å and 6 Pd at 3.34 Å. In has 8 Pd at 2.89 Å and 6 In at 3.34 Å.", "Formation energy: −0.481 eV per atom, from fcc Pd (space group Fm-3m, ferromagnetic in BEEF-vdW, unlike the real metal) and tetragonal In (space group I4/mmm).", "Magnetism: no moments. No lower state came from starting with parallel spins.", "Band gap (BEEF-vdW): none, so it is a metal. The density of states at the Fermi level, averaged over about 0.1 eV, is 0.42 per eV per atom."]}, "run_times": {"this_calculation": ["VASP, BEEF-vdW single point, 3 runs (2 atoms, light settings): from 13 s (1,024 k-points) to 19 s (128 k-points, spin-polarised) on 16 vCPUs, summing to 50 s.", "The learned potential PET-OMat, finite-difference Hessian to precondition DFT's relaxation, 2 runs (2 atoms): 8 s each on 4 vCPUs (Intel Xeon).", "VASP, BEEF-vdW relaxation, 2 runs (2 atoms, 3 steps): 44 s (1,372 k-points) and 47 s (2,916 k-points) on 16 vCPUs.", "VASP, BEEF-vdW single point with band energies (2 atoms, 1,372 k-points, bands at 118 k-points): 34 s on 16 vCPUs (AMD EPYC).", "Together these used 48 vCPU-minutes."]}}